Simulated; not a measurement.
{"material": "amorphous Sb₄₀Se₄₇S₁₃", "nominal_atomic_percent": {"S": 13.0, "Sb": 40.0, "Se": 47.0}, "how_its_cells_were_made": "A learned potential (a NEP) cooled 6 melts of about 100 atoms (starting temperature 1200 K) at 0.7 to 2.1 K/ps, under 0.3 GPa, and another, PET-MAD, annealed them. VASP, in r²SCAN+rVV10 without spin, then relaxed each glass's atoms and volume at 0 K. The melts were cooled under a load, which was chosen to bring six trial glasses near their measured densities. So fast a quench leaves more disorder than a real glass has, and the composition may really crystallise or unmix.", "cell": "Number 1 of 6. One cell's values scatter about the glass's.", "atoms_in_the_cell": {"S": 13, "Sb": 40, "Se": 47}, "structure": {"method": "A learned potential's quench, last relaxed in r²SCAN+rVV10 by our DFT code.", "cubic_cell_side_angstrom": 14.325, "positions_angstrom": {"S": [[7.61, 12.46, 5.33], [0.08, 0.73, 10.59], [11.85, 8.42, 3.25], [10.29, 1.09, 10.45], [0.07, 13.05, 7.62], [9.09, 9.12, 0.7], [14.07, 7.34, 6.77], [10.97, 12.37, 12.53], [1.44, 2.84, 3.68], [2.28, 11.37, 1.7], [8.97, 5.87, 8.1], [8.32, 4.34, 3.64], [2.73, 7.41, 0.45]], "Sb": [[1.73, 13.76, 1.03], [3.85, 9.39, 9.9], [0.33, 8.1, 11.69], [9.33, 11.08, 7.23], [6.62, 11.24, 3.24], [12.9, 0.61, 12.9], [12.69, 0.3, 8.63], [0.64, 1.1, 5.23], [10.5, 3.48, 5.88], [13.1, 5.03, 14.14], [10.01, 9.17, 12.7], [6.27, 0.72, 4.33], [1.59, 12.47, 11.48], [1.96, 8.26, 6.31], [2.14, 11.8, 4.12], [9.25, 13.2, 10.9], [2.15, 5.42, 1.79], [5.53, 12.04, 6.66], [9.53, 6.48, 3.08], [5.57, 1.79, 0.49], [13.89, 4.57, 10.46], [4.07, 8.51, 2.24], [13.55, 10.76, 8.25], [14.2, 5.03, 5.91], [8.2, 2.53, 8.56], [9.98, 12.85, 0.41], [3.34, 3.5, 5.15], [4.5, 5.85, 9.36], [2.08, 2.23, 12.53], [6.88, 8.27, 14.29], [7.23, 5.91, 6.33], [2.07, 0.84, 8.5], [10.79, 0.07, 4.21], [7.78, 8.26, 10.12], [10.48, 10.46, 3.4], [10.6, 7.55, 7.2], [13.83, 8.74, 1.8], [9.42, 3.11, 1.82], [5.34, 0.57, 10.49], [8.98, 2.31, 12.41]], "Se": [[5.36, 7.35, 7.42], [10.36, 5.51, 0.78], [7.09, 3.26, 10.82], [8.44, 0.58, 2.84], [7.38, 3.63, 0.1], [1.98, 10.45, 7.78], [11.52, 11.42, 5.57], [9.12, 6.85, 11.87], [6.61, 10.97, 8.64], [13.67, 10.49, 10.92], [0.07, 13.5, 3.58], [11.27, 0.73, 0.77], [5.19, 2.65, 2.92], [11.48, 12.44, 9.18], [7.71, 10.24, 11.88], [4.0, 3.53, 13.73], [3.13, 0.57, 5.93], [11.94, 3.82, 12.03], [12.93, 6.96, 10.15], [10.18, 0.56, 6.6], [10.29, 9.41, 9.19], [3.01, 10.32, 12.18], [6.21, 7.04, 2.22], [11.32, 5.83, 4.88], [1.12, 5.17, 12.5], [6.28, 3.6, 7.06], [4.99, 10.02, 4.9], [5.28, 7.44, 11.3], [11.87, 2.48, 3.88], [14.24, 12.66, 13.78], [3.57, 13.17, 9.35], [3.27, 14.06, 13.06], [5.32, 10.26, 0.69], [6.99, 0.23, 8.47], [0.62, 9.72, 4.47], [8.78, 8.82, 5.81], [12.51, 3.89, 7.58], [2.29, 7.26, 9.32], [5.11, 13.33, 2.75], [1.93, 4.18, 7.33], [14.1, 6.24, 2.55], [12.0, 11.57, 1.62], [0.24, 2.01, 0.14], [3.19, 6.04, 4.1], [3.79, 2.47, 9.64], [7.82, 0.02, 12.94], [12.78, 7.73, 13.69]]}}, "density": {"method": "The volume that VASP's r²SCAN+rVV10 gave after the learned potential's quench.", "known_error": "It was about 4% under the measured density in 32 chalcogenide glasses and films.", "g_per_cm3": 5.08}, "thermal_conductivity": {"method": "Calculated by the harmonic theory of Allen and Feldman, in r²SCAN+rVV10 without spin, by our plane-wave PAW DFT code. That relaxed the cell's atoms again at its volume, to 0.003 eV/Å, and found its force constants by perturbation theory, at 300 eV and Γ. They were interpolated to 4×4×4 wavevectors, with the long-ranged forces of the Born charges. A mode's diffusivity sums its couplings to the others by the heat flux, and we gave that sum's delta function a Gaussian's standard deviation of 0.36 meV, which is four spacings of the lower half of the modes. The modes have Bose–Einstein statistics, and the structure is frozen at every temperature. Anharmonicity, the long free paths of sound waves, any electrons' heat and a film's interfaces are left out.", "known_error": "It usually reads low, and it failed its check on changes. For about 35 chalcogenide glasses and films at room temperature, it gave a median of about 0.75 of the measured value, and 0.6 to 1.15 for eight in ten. Most bulk selenides read about 0.7, as did Ge₂Sb₂Te₅, the best-measured film, while one laboratory's films and two Te-rich glasses mostly read high. It followed the changes among bulk Ge–Ga–Se glasses, but among like tellurides it did worse than assuming none. Other temperatures are unchecked, and many such glasses soften or crystallise below 600 K.", "cautions": ["Some of these results are doubtful; see the notes after them."], "at_300_k_w_per_m_k": 0.209, "along_x_y_and_z_at_300_k_w_per_m_k": [0.2, 0.206, 0.22], "by_temperature_w_per_m_k": {"100 K": 0.184, "150 K": 0.198, "200 K": 0.204, "250 K": 0.207, "300 K": 0.209, "400 K": 0.211, "500 K": 0.211, "600 K": 0.212}, "notes_on_the_results": {"cautions": ["In this cell, some interpolated modes away from Γ are imaginary, and are left out.", "In this cell, halving or doubling the Gaussian changes the value at 100 K by 11%."]}}, "dielectric_response": {"method": "Perturbation theory in r²SCAN+rVV10 by our DFT code, on one shifted k-point, with the ions' part from the harmonic modes at Γ. One soft mode can dominate that part in a cell.", "known_error": "These weren't checked against measurements, and defect levels in a quenched cell's gap can inflate them. In 99 chalcogenide cells the electronic constant was a median 6% above that of a method in VASP, and the static one 9%.", "electronic_dielectric_constant": 11.0, "static_dielectric_constant": 42.1, "mean_born_charges_e": {"S": -2.49, "Sb": 3.63, "Se": -2.4}}, "notes_on_the_results": {"remarks": ["1 of the 6 melts showed Bragg peaks at first, and ended amorphous only when cooled again, faster."]}, "run_times": ["r²SCAN+rVV10 relaxation, perturbation theory with a field and Allen–Feldman sums in our DFT code (100 atoms): 1,125 s on 16 vCPUs (AMD EPYC)."]}